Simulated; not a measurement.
{"formula": "CuGaF5", "space_group": "Immm", "property": "band gap", "method": {"name": "HSE06, without phonons or spin–orbit coupling", "program": "dft", "known_error": "In our tests on 44 magnetic insulators of 3d metals, HSE06 missed the measured gap, mostly an edge of absorption, by 0.7 eV on average, and was usually too wide."}, "notes": ["Whether the gap is direct is judged in the zone of the magnetic cell, which is twice as large as the crystal's primitive cell and folds its bands.", "Excitations within a partly filled d shell can absorb light far below this gap.", "The remaining notes are on the crystal's structure and ground state.", "r²SCAN can choose the wrong magnetic order, or give one to a crystal that really has none."], "structure": {"cell": {"a": 3.698, "b": 6.223, "c": 7.455}, "sites": [["Cu", "2a", 0, 0, 0], ["Ga", "2c", 0.5, 0.5, 0], ["F", "2d", 0.5, 0, 0.5], ["F", "4h", 0, 0.3009, 0.5], ["F", "4i", 0, 0, 0.2457]], "relaxed_in": "r²SCAN", "starting_structure": "a calculated one from the Alexandria database"}, "values": {"band_gap_eV": 4.72, "gap_type": "indirect, but nearly direct", "least_direct_gap_eV": 4.73, "sizes_of_the_largest_moments_within_atomic_spheres_μB": {"Cu": 0.83}}, "ground_state": {"method": "r²SCAN", "program": "dft", "energy_above_hull_meV_per_atom": 62, "band_gap_eV": 1.47, "magnetic_order": "antiferromagnetic"}, "run_times": {"this_property": ["HSE06 single point with band energies (14 atoms, 45 k-points, bands at 7 k-points, spin-polarised): 29 s on 16 vCPUs (AMD EPYC)."]}}